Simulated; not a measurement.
{"formula": "SrPtIn", "space_group": "P-62m", "property": "plasma frequency and Fermi velocity", "method": {"name": "r²SCAN", "program": "The DFT code and BoltzTraP2 26.3.1", "known_error": "In our tests on 28 metals, its plasma frequencies missed the measured ones by 13% in the median and were mostly too high, most of all in the magnets Fe and FeSn, at 1.7 and 2.6 times the measured."}, "notes": ["BoltzTraP2 interpolated the bands from 1342 irreducible k-points. The sums over the Fermi surface are at 300 K, without spin–orbit coupling. The plasma frequency is Drude's, unscreened. All electrons are taken to have one mean free path λ, which isn't calculated. Correlations that make electrons heavier are left out."], "caution": "The crystal's structure or ground state is in some doubt; see the notes after the results.", "values": {"plasma_frequency_eV": 3.63, "rms_fermi_velocity_1e5_m_per_s": 4.99, "resistivity_times_mean_free_path_1e-16_ohm_m2": 21.0, "lowest_plasma_frequency_eV": 3.43, "highest_plasma_frequency_eV": 4.0, "resistivity_times_mean_free_path_along_best_axis_1e-16_ohm_m2": 17.4, "resistivity_times_mean_free_path_along_worst_axis_1e-16_ohm_m2": 23.5}, "structure": {"cell": {"a": 7.678, "c": 4.305}, "sites": [["Sr", "3f", 0.4126, 0, 0], ["Pt", "1a", 0, 0, 0], ["Pt", "2d", "1/3", "2/3", 0.5], ["In", "3g", 0.7532, 0, 0.5]], "relaxed_in": "r²SCAN", "starting_structure": "a calculated one from the Alexandria database"}, "ground_state": {"method": "r²SCAN", "program": "dft", "energy_above_hull_meV_per_atom": 28, "magnetic_order": "none"}, "notes_on_the_results": {"notes": ["The plasma frequency is 3.43 eV in the ab plane and 4.00 along c, with a root mean square of 3.63. On their own k-mesh, these sums have 0.50 states per eV and atom at the Fermi level.", "The resistivity times λ is 23.5 × 10⁻¹⁶ Ω m² in the ab plane and 17.4 along c, with a harmonic mean of 21.0.", "The remaining notes are on the crystal's structure and ground state.", "The crystal lies 28 meV per atom above another structure of this formula, one from the Materials Project in space group Pnma."]}, "run_times": {"this_property": ["r²SCAN single point with band energies, 2 runs (9 atoms, 225 k-points): 38 s (bands at 42 k-points) and 61 s (bands at 96 k-points) on 4 vCPUs (Intel Xeon).", "r²SCAN single point with band energies, 7 runs (9 atoms, 225 k-points): from 14 s (bands at 209 k-points) to 66 s (bands at 320 k-points) on 16 vCPUs, summing to 4.1 min.", "BoltzTraP2, band interpolation and Boltzmann transport, 5 runs (9 atoms, 6 bands): from 5 s (42 irreducible k-points) to 22 s (1,342 irreducible k-points) on 4 vCPUs (AMD EPYC), summing to 49 s.", "Together these used 75 vCPU-minutes."]}}